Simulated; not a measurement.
{"formula": "Rb4Ce3ScS8", "space_group": "R-3m", "property": "effective masses", "method": {"name": "r²SCAN+rVV10 without spin–orbit coupling or phonons, as the bare bands' conductivity masses, averaged over each edge's carriers at 300 K", "program": "The DFT code and BoltzTraP2 26.3.1", "known_error": "We have no test on magnets or on bands as narrow as its holes', whose masses depend strongly on the functional, and whose real carriers often hop as small polarons."}, "notes": ["A carrier's mass is the harmonic mean over directions.", "The distance to the next band is the least at one k-point, among the states within 0.1 eV of the edge.", "The masses are averaged over magnetic domains.", "The moments are held in their order, which a real crystal may have lost at 300 K. Another order, even of nearly the same energy, can halve or double a heavy mass.", "Values are capped at 50 mₑ. A heavier mass is only rough, and the interpolation's noise can make it far too light.", "The calculated cell is nearly 8 copies of a smaller one. That folds the bands, so the next band can be the same one, brought from another wavevector.", "The remaining notes are on the crystal's structure and ground state.", "r²SCAN leaves the 4f electron of trivalent Ce at the Fermi level, which can make an insulator a metal. A partly filled 4f shell has several states in r²SCAN, and a calculation can end in one that is up to 0.1 eV per atom above the lowest.", "Beside the open 4f shell of trivalent Ce, Eu or Yb, the gap in r²SCAN+rVV10 usually opens at the 4f levels, and was 4 to 8 times too narrow in our tests on five oxides.", "r²SCAN+rVV10 can choose the wrong magnetic order, or give one to a crystal that really has none."], "caution": "Some of these results are doubtful; see the notes after them.", "values": {"electron_mass_mₑ": 0.85, "electron_masses_by_direction_mₑ": {"in the ab plane": 0.77, "along c": 1.1}, "electron_density_of_states_mass_mₑ": 0.8, "effective_density_of_conduction_states_at_300_K_per_cm3": 1.8e+19, "distance_to_the_next_conduction_band_of_its_spin_eV": 0.1, "hole_mass_mₑ": "over 50", "hole_masses_by_direction_mₑ": {"in the ab plane": "over 50", "along c": "over 50"}, "hole_density_of_states_mass_mₑ": 24, "effective_density_of_valence_states_at_300_K_per_cm3": 2.9e+21, "distance_to_the_next_valence_band_of_its_spin_eV": 0.02}, "structure": {"cell": {"a": 8.285, "c": 22.803}, "sites": [["Rb", "3a", 0, 0, 0], ["Rb", "9e", 0.5, 0, 0], ["Ce", "9d", 0.5, 0, 0.5], ["Sc", "3b", 0, 0, 0.5], ["S", "6c", 0, 0, 0.2341], ["S", "18h", 0.1567, 0.8433, 0.5643]], "relaxed_in": "r²SCAN+rVV10", "starting_structure": "a calculated one from the Alexandria database"}, "ground_state": {"method": "r²SCAN+rVV10", "program": "dft", "energy_above_hull_meV_per_atom": 24, "magnetic_order": "antiferromagnetic", "kind_of_order_is_decided_in_this_method": false}, "notes_on_the_results": {"notes": ["Holes: 1800 mₑ in the ab plane and 3500 along c, with a harmonic mean of 2200. Their density-of-states mass, with all bands and valleys, is 23.8 mₑ. At the edge's own wavevector, the next band of its spin lies 0.03 eV lower. Among the states within 0.1 eV of the edge, that vertical distance falls to about 0.02 eV.", "The gap of these bands, 0.58 eV, is well under HSE06's, 2.76, so their edges may be other states than the real ones, or have other shapes.", "The conduction band may be cerium's 4f, which r²SCAN misplaces.", "The remaining notes are on the crystal's structure and ground state.", "The magnetic order is undecided, since the states that were compared may fill their orbitals differently."]}, "run_times": {"this_property": ["r²SCAN+rVV10 single point with band energies, 6 runs (32 atoms, 48 k-points, spin-polarised): from 17 min (bands at 22 k-points) to 39 min (bands at 149 k-points) on 16 vCPUs (Intel Xeon), summing to 2.9 h.", "BoltzTraP2, band interpolation and Boltzmann transport (32 atoms, 20 bands, 275 irreducible k-points): 3 s on 4 vCPUs (AMD EPYC).", "Together these used 46 vCPU-hours."]}}